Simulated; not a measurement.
{"formula": "NaSc(SeO3)2", "space_group": "Pnma", "property": "Bader charges", "method": {"name": "r²SCAN, with Bader's analysis of the density", "program": "our DFT code", "known_error": "In our tests on over 100 crystals, our DFT code's and VASP's mean charges of an element differed by 0.01 e in the median, and by about 0.3 e at most, in perchlorates, where our DFT code's match a calculation with all the electrons."}, "notes": ["A Bader charge is not an oxidation state: in a salt it's usually smaller, and in an alloy it also counts how the atoms share the space.", "Our own script averages the atoms' charges, and gives any maximum of the density on a bond between two like atoms of a non-metal or metalloid to those atoms.", "The remaining notes are on the crystal's structure and ground state.", "The gap in r²SCAN is typically 20 to 30% too narrow, by our tests."], "structure": {"cell": {"a": 12.793, "b": 5.497, "c": 8.149}, "sites": [["Na", "4c", 0.1073, 0.25, 0.0129], ["Sc", "4c", 0.4008, 0.25, 0.2008], ["Se", "4c", 0.2081, 0.25, 0.4952], ["Se", "4c", 0.4293, 0.25, 0.7826], ["O", "4c", 0.336, 0.25, 0.4383], ["O", "4c", 0.476, 0.25, 0.9766], ["O", "8d", 0.0037, 0.5131, 0.1974], ["O", "8d", 0.2102, 0.0079, 0.625]], "relaxed_in": "r²SCAN", "starting_structure": "a measured one from the Crystallography Open Database"}, "values": {"mean_charges_e": {"Na": 0.91, "Sc": 2.18, "Se": 2.09, "O": -1.21}, "mean_basin_volumes_Å3": {"Na": 9.8, "Sc": 8.4, "Se": 15.5, "O": 15.6}}, "ground_state": {"method": "r²SCAN", "program": "our DFT code", "energy_above_hull_meV_per_atom": 0, "magnetic_order": "none"}, "run_times": {"this_property": ["Our DFT code, r²SCAN single point with Bader charges (40 atoms, 105 k-points): 23 s on 16 vCPUs (AMD EPYC)."]}}